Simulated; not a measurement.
{"property": "core-level binding energies and their shifts (XPS)", "surface": "bare NiAl(110)", "species": "CpH (cyclopentadiene), adsorbed whole. 4 of its C are each bonded to 1 Ni of the surface.", "structure_from": "r²SCAN+rVV10 in our DFT code relaxed it, after a search with a learned potential. It's the lowest structure found in which the adsorbate stays whole, and its reactions, which may lead lower, weren't searched for. In that functional it lies at -0.89 eV from the clean slab and the free adsorbate.", "series": ["Core levels after adsorption of CpH on bare silicides and aluminides, changing the compound"], "slab": "The slab was cut from the bulk crystal, with 4 atomic layers. The lowest 2 are held at the bulk's places. Here its cell has 32 Ni, 32 Al, 5 C and 6 H in all, on 0.92 nm², which makes 1.08 of the added species per nm².", "definition": "A binding energy is the energy that takes one electron out of that atom's core shell, with the other electrons relaxed and the nuclei held, as in the main line of an X-ray photoelectron spectrum (XPS). It counts from the Fermi level. For a shift from a gas, the clean face's work function is added. A shift is this line less the other, so that a positive one is a higher binding energy. Its initial-state part is the change in the depth of the shell's Kohn–Sham level without a hole, and its final-state part is the rest, which is negative where the hole is better screened. Satellites, multiplets and vibrations are left out.", "method": "Plane-wave PAW DFT in VASP 6.6.1, in r²SCAN, RPBE and PBEsol, all on that one structure, with a cutoff of 450 eV, real-space projectors, Gaussian smearing of 0.15 eV, a Γ-centred 3×3 mesh, and the Coulomb kernel cut off across the vacuum. The PAW files are Ni, Al_GW, C and H. Each energy is the difference of two self-consistent total energies, with and without the hole (ΔSCF). The hole is spherical and has no spin, and the rest of the core is frozen. The runs have no spin. The electron goes to the Fermi level. Our own classical correction, for a charge and its mirror image with the calculated dipole, takes out the repulsion of the hole's periodic images. Charges are Bader's, from critic2, and count the hole's own. They're only a rough guide to a shift, since a hole makes its atom's basin swell, and the border between two atoms of one element moves easily. So a species' gain of Bader electrons overstates what the hole draws from the slab, most of all where its atom is bonded to the surface. A bond here is a distance within about 0.4 Å of the sum of two covalent radii.", "scale": "The calculation gives only differences, so each functional is made to match one measured line of each element, which no shift depends on: C 1s at 290.84 eV in CH4 gas (as given by Wang and Chong, 2025); Ni 2p3/2 at 852.8 eV from the Fermi level in NiAl (as given by Hsu et al., 1988); Al 2p3/2 at 72.7 eV from the Fermi level in aluminium (as given by Preobrajenski et al., 2021).", "known_errors": "Our lab check was on faces of metals, clean and with atoms or small molecules. r²SCAN missed 19 measured shifts of the substrate's own top atoms by 0.07 eV on average, or 20% of their mean size (RPBE by 0.06 eV and PBEsol by 0.06 eV), and by 0.1 at most, and had the right sign in 15 of the 15 of 0.2 eV or more. It missed 34 binding energies by 0.20 eV on average, or 0.05% (RPBE by 0.26 eV and PBEsol by 0.27 eV), and by 0.7 at most. In a change of those from one species or surface to another it missed by 0.29 eV, or 23% of the changes' mean size. That met our own marks. It had no case like this one, with such a species on this sort of substrate, so these values' errors may be larger. The scale of Al is set in a metallic crystal, and carries over to other materials less well. On such scales r²SCAN's binding energies of gases were off from measurements by -0.1 to +0.1 eV for Sn, -1.2 to -0.3 eV for Ti, -1.1 to -0.3 eV for Cr, +0.3 to +0.4 eV for Fe and +0.2 to +0.9 eV for Co (at most 0.3%), and no other element was tested. A distance between such a line and another element's has that error too, and shifts between like compounds should be surer. On the molecules by which we chose the PAW files, r²SCAN's shifts differed on average from those of all-electron PySCF, whose whole core relaxes, by 0.05 eV for C (1%; 10 molecules; 0.03 eV in the final-state part alone), 0.08 eV for Ni (8%; 3 molecules; 0.23 eV in the final-state part alone) and 0.15 eV for Al (6%; 6 molecules; 0.09 eV in the final-state part alone). In tests on Al, Cu or Ru, a line moved by 0.02 eV on average and 0.07 at most with the holes twice as far apart, at the same coverage (6 holes, in PBEsol); by 0.01 eV on average and 0.02 at most with a finer k-mesh (6 holes, in PBEsol); by 0.04 eV on average and 0.14 at most with a cutoff of 600 eV and exact projectors (6 holes, in r²SCAN). At the top of a tall species the holes' distance moved one by 0.11 eV. No thicker slab of a metal was tested. No shift of a surface species from a free molecule was checked against measurements, and such a one also has the error of the face's vacuum level. The lines are for this coverage, and include the field of the species in the other cells. In three PBEsol tests outside metals, a quarter of the coverage moved a line by 0.14 to 0.37 eV, or 14 to 27% of the species' change to the vacuum level. A line also depends on its structure: bonds 0.02 Å shorter moved one molecule's Hf 4f by 0.22 eV.", "substrate": {"about": "Its own lines are of a hole in a supercell of 128 atoms of the bulk crystal, at the slab's calculated lattice. The scales' crystals have lattices of their own, so even a pure metal's line can differ a little from the one that sets its scale.", "binding_energy_eV": {"Ni 2p3/2": {"r²SCAN": 852.87, "RPBE": 852.87, "PBEsol": 852.87}, "Al 2p3/2": {"r²SCAN": 72.42, "RPBE": 72.48, "PBEsol": 72.46}}, "clean_face's_work_function_eV": {"r²SCAN": 4.83, "RPBE": 4.62, "PBEsol": 4.81}, "work_function_with_the_species_in_r²SCAN_eV": 3.8}, "lines": [{"line": "C 1s", "atom": "C1", "which_is": "C in CpH, bonded to H and 2 C, and to Ni of the surface", "atoms_like_it_with_itself": 4, "bond_lengths_ang": {"H": [1.08], "C": [1.43, 1.53], "surface Ni": [2.08]}, "height_over_the_clean_face's_outermost_heavy_atom_ang": 2.0, "binding_energy_eV": {"r²SCAN": 284.2, "RPBE": 284.23, "PBEsol": 284.35}, "shifts": [{"from": "free CpH's C bonded to H and 2 C (the one at 290.01 eV in r²SCAN, 1.35 and 1.49 Å from its heavy neighbours)", "eV": {"r²SCAN": -0.98, "RPBE": -1.12, "PBEsol": -0.98}, "initial-state_part_in_r²SCAN_eV": 2.0, "final-state_part_in_r²SCAN_eV": -2.98}], "in_r²SCAN": {"bader_charge_without_and_with_the_hole_e": [-0.19, -1.18], "species'_gain_of_bader_electrons_with_the_hole": 0.83, "range_of_the_like_atoms'_initial-state_shifts_from_this_one_eV": [-0.09, 0.17], "correction_for_the_hole's_images_already_included_eV": -0.01}}, {"line": "C 1s", "atom": "C2", "which_is": "C in CpH, bonded to 2 H and 2 C", "atoms_like_it_with_itself": 1, "bond_lengths_ang": {"H": [1.1, 1.1], "C": [1.52, 1.53]}, "height_over_the_clean_face's_outermost_heavy_atom_ang": 2.5, "binding_energy_eV": {"r²SCAN": 284.88, "RPBE": 284.89, "PBEsol": 284.93}, "shifts": [{"from": "free CpH's C bonded to 2 H and 2 C", "eV": {"r²SCAN": -1.23, "RPBE": -1.4, "PBEsol": -1.27}, "initial-state_part_in_r²SCAN_eV": 1.5, "final-state_part_in_r²SCAN_eV": -2.73}], "in_r²SCAN": {"bader_charge_without_and_with_the_hole_e": [-0.05, -1.1], "species'_gain_of_bader_electrons_with_the_hole": 0.72, "correction_for_the_hole's_images_already_included_eV": -0.03}}, {"line": "Ni 2p3/2", "atom": "Ni3", "which_is": "surface Ni bonded to 6 Al and 4 Ni, and to 2 C of the species", "atoms_like_it_with_itself": 2, "bond_lengths_ang": {"Al": [2.48, 2.5, 2.51, 2.54, 2.57, 2.59], "Ni": [2.88, 2.88, 2.93, 3.05], "species C": [2.03, 2.16]}, "height_over_the_clean_face's_outermost_heavy_atom_ang": 0.1, "binding_energy_eV": {"r²SCAN": 853.03, "RPBE": 853.0, "PBEsol": 852.99}, "shifts": [{"from": "the substrate's own line", "eV": {"r²SCAN": 0.15, "RPBE": 0.13, "PBEsol": 0.12}, "initial-state_part_in_r²SCAN_eV": 0.26, "final-state_part_in_r²SCAN_eV": -0.11}], "in_r²SCAN": {"bader_charge_without_and_with_the_hole_e": [-1.11, -0.47], "correction_for_the_hole's_images_already_included_eV": 0.0}}], "agreement_of_the_functionals": {"shifts_whose_sign_they_agree_on": 3, "shifts_whose_sign_they_disagree_on": 0, "their_mean_span": "0.11 eV, or 14% of the shifts' mean size"}, "clean_face's_top_atoms'_binding_energies_in_r²SCAN_eV": ["Ni bonded to 6 Al and 4 Ni, 0.2 Å deep: 852.50", "Ni bonded to 8 Al and 6 Ni, 2.1 Å deep: 852.83"], "structure": {"about": "In Å, with z along the outward normal. The atoms with lines are numbered, and the rest of the species and the slab's nearest atoms follow.", "cell_ang": [[11.43, 0.0, 0.0], [-5.715, 8.082, 0.0], [0.0, 0.0, 20.0]], "atoms": ["C1 0.00 0.00 0.00", "C2 1.28 0.68 0.48", "Ni3 2.60 -0.76 -1.93", "C 1.76 -1.57 -0.12", "C 2.38 -0.28 0.03", "C 0.29 -1.40 -0.10", "H 2.22 -2.47 0.30", "H 3.35 -0.20 0.50", "H 1.26 0.68 1.58", "H 1.42 1.73 0.19", "H -0.94 0.32 0.44", "H -0.35 -2.17 0.33", "Ni -0.32 -0.66 -1.95", "Al 1.13 1.36 -2.12", "Al 1.13 -2.78 -2.07", "Al 4.06 -2.76 -2.07", "Al 4.00 1.32 -2.05", "Al 3.98 -0.69 -4.06", "Al 1.14 -0.69 -4.04", "Al 3.96 -6.73 -2.06", "Al 3.94 5.35 -2.07", "Ni 2.56 -2.67 -4.08", "Ni 5.47 -0.70 -2.20", "Ni 2.57 1.33 -4.15", "Ni 2.57 3.33 -2.23", "Ni 5.42 -4.74 -2.24", "Ni 2.57 -4.75 -2.23"]}, "run_times": ["the ground state of a slab in VASP, in PBEsol and then RPBE and then r²SCAN (75 atoms): 1,296 s on 16 vCPUs (AMD EPYC).", "a core hole of a slab in VASP, in PBEsol and then RPBE and then r²SCAN, 3 runs (75 atoms): 616 to 1,397 s each on 16 vCPUs (AMD EPYC)."]}